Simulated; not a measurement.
{"formula": "Na2CeCl5", "space_group": "Cmcm", "property": "orbital make-up of the electronic states", "method": {"name": "r²SCAN+U (U = 1 eV on Ce), with Löwdin's projections of the states", "program": "dft", "known_error": "We haven't tested it with a U on an f shell, and without a U another choice of orbitals often changes a share by 10 to 60% of itself, and typically moves a centre by 0.1 eV, or by 0.3 for an early metal's d and 0.7 for a metal's p."}, "notes": ["The DFT code projects the states on free atoms' orbitals, made orthogonal by Löwdin's method, and our own script averages over energy, so counts and shares are approximate.", "A shell's centre is the mean energy of the middle 80% of its filled states, over all its element's atoms, and its marks are the means around their 10% and 90% points. Its count includes its share of the bonds, so a formally empty shell has one too.", "Energies are from the valence-band top, and states are counted down to −12 eV, or −17 for Ce 5d and Cl 3p. A shell may have gaps between its marks, so its centre is a mean and needn't be a level. Weight in a distant band can pull a mark far out, and the centre too.", "The U lowers the filled states of the shell that it acts on and raises the empty ones, so these figures depend on its size.", "The shares of the highest filled and the lowest empty state are means over any states that are degenerate with them. Those within 0.3 eV can differ, since a flatter band nearby can outweigh that state.", "The rest of the states lies in shells that aren't named, such as most elements' outer s, or in no orbital, as between the atoms. Most metals' empty p shells aren't projected on, so their neighbours' counts and shares take in part of that weight.", "The d shell of Ce is wide enough to take in part of the neighbours' states, so its weight in the filled states can be too high.", "These states are calculated without spin–orbit coupling, which would split Ce 4f.", "The remaining notes are on the crystal's structure and ground state.", "In our tests on UO₂, CeO₂ and CeF₃, the gap in r²SCAN+U was about 1 to 3 eV too narrow (against the measured gaps in Chen and Kaltsoyannis, J. Phys. Chem. C 126, 11426, 2022; Lukens et al., Chemical Science, 2023; and Itoh et al., Journal of Luminescence, 2009).", "r²SCAN+U can choose the wrong magnetic order, or give one to a crystal that really has none."], "caution": "The crystal's structure or ground state is in some doubt; see the notes after the results.", "values": {"filled_shells": {"Ce 5d": {"electrons_per_atom": 1.5, "centre_eV": null, "lower_mark_eV": null, "upper_mark_eV": -2.6}, "Ce 4f": {"electrons_per_atom": 1.2, "centre_eV": -0.21, "lower_mark_eV": -2.4, "upper_mark_eV": 0.0}, "Cl 3p": {"electrons_per_atom": 5.6, "centre_eV": -2.81, "lower_mark_eV": -3.8, "upper_mark_eV": -2.1}}, "shares_within_0.3_eV_of_the_valence_band_top_percent": {"Ce 4f": 99}, "shares_within_0.3_eV_of_the_conduction_band_bottom_percent": {"Ce 4f": 96, "Cl 3p": 3, "Ce 5d": 1, "the rest": 1}, "shares_of_the_highest_filled_state_percent": {"Ce 4f": 99, "Cl 3p": 1}, "shares_of_the_lowest_empty_state_percent": {"Ce 4f": 96, "Ce 5d": 3, "Cl 3p": 1, "the rest": 1}, "other_spins_edge_below_the_valence_band_top_eV": 1.69, "other_spins_edge_above_the_conduction_band_bottom_eV": 0.84, "top_and_bottom_have_opposite_spins": false}, "structure": {"cell": {"a": 5.451, "b": 13.511, "c": 13.821}, "sites": [["Na", "8f", 0, 0.1457, 0.0522], ["Ce", "4c", 0, 0.8061, 0.25], ["Cl", "4c", 0, 0.251, 0.25], ["Cl", "8f", 0, 0.0447, 0.6206], ["Cl", "8f", 0, 0.3102, 0.5818]], "relaxed_in": "r²SCAN+U (U = 1 eV on Ce)", "starting_structure": "a calculated one from the Alexandria database"}, "ground_state": {"method": "r²SCAN+U", "program": "dft", "energy_above_hull_meV_per_atom": 68, "magnetic_order": "ferromagnetic", "kind_of_order_is_decided_in_this_method": false}, "notes_on_the_results": {"notes": ["Part of Ce 5d lies far down, among the s bands, which pull its lower mark down to −14.9 eV, and can pull its centre too, which comes out at −4.87 eV, so neither is given as a value.", "The remaining notes are on the crystal's structure and ground state.", "Another structure of this formula, one built by analogy with a form of Na₂SmCl₅, in space group Pnma, lies 31 meV per atom below the crystal.", "The magnetic order is undecided, since the lowest states are too close to rank with confidence.", "The electrons with a U may settle in several states, and this is the lowest that a search found in this cell."]}, "run_times": {"this_property": ["r²SCAN+U single point with density of states (16 atoms, 75 k-points, 484-point k-mesh for the density of states, spin-polarised): 1.7 min on 16 vCPUs (Intel Xeon)."]}}